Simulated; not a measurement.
{"formula": "Ti5Ga3", "space_group": "P6_3/mcm", "property": "magnetic moments under pressure", "method": {"name": "r²SCAN, from cells of slightly less and more volume with the shape and atoms relaxed, at 0 K", "program": "dft", "known_error": "In our tests of r²SCAN on three strongly magnetic metals, the net moment's fall with pressure was within 12% of the measured one in two of them, but three times too small in YFe₂, and in 29 crystals whose d ln m/d ln V was 1 or more, another meta-GGA found no magnetic order in half, and typically differed by a factor of two in the rest."}, "notes": ["The remaining notes are on the crystal's structure and ground state.", "A real form can lie above another if it is made at high pressure or temperature. DFT can also misrank two forms, as r²SCAN puts rutile above anatase, and hcp Co above bcc.", "r²SCAN can give a metal moments that are too large, or that the real one lacks, and can choose the wrong order."], "caution": "The crystal's structure or ground state is in some doubt; see the notes after the results.", "structure": {"cell": {"a": 7.572, "c": 5.303}, "sites": [["Ti", "4d", "1/3", "2/3", 0], ["Ti", "6g", 0.239, 0, 0.25], ["Ga", "6g", 0.6059, 0, 0.25]], "relaxed_in": "r²SCAN", "starting_structure": "a calculated one from the Materials Project"}, "values": {"log_moment_slope_with_log_volume": 1.57, "hydrostatic_bulk_modulus_GPa": 125}, "ground_state": {"method": "r²SCAN", "program": "dft", "energy_above_hull_meV_per_atom": 26, "magnetic_order": "ferromagnetic"}, "notes_on_the_results": {"notes": ["With 2% less and more volume (steps of 0.02 in ln V), and the shape and atoms relaxed, in the same magnetic order, the pressure changes by +2.59 and −2.39 GPa, which is a bulk modulus of 125 GPa. Each 1% of volume changes a by 0.30% and c by 0.39%.", "The integral of the spin density's size, which is 0.27 μB per atom, changes by −3.06% when squeezed and by +3.21% when stretched, so d ln m/d ln V is 1.57. The net moment changes by −0.040 and +0.041 μB per formula unit.", "The remaining notes are on the crystal's structure and ground state.", "The crystal lies 26 meV per atom above another structure of this formula, one from the Materials Project in space group I4/mcm."]}, "run_times": {"this_property": ["r²SCAN relaxation in a fixed cell, 5 runs (16 atoms, 490 k-points, spin-polarised): from 25 s (1 step) to 47 s (3 steps) on 16 vCPUs (AMD EPYC), summing to 3.3 min."]}}